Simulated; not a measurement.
{"formula": "CsSrTmBr6", "space_group": "P312", "property": "relaxed structure and formation energy", "method": {"name": "r²SCAN+rVV10", "program": "our DFT code"}, "notes": ["A learned potential took the relaxation's first steps, and DFT finished it. No distortion of lower symmetry was looked for, except any that an order of spins or orbitals brings, so the crystal may be unstable against one.", "The hull is built from a list of measured and predicted phases of these elements, in the same method. Most of those were relaxed by a learned potential and then loosely by DFT, which in a few left the potential's cell as it was.", "Our list of phases has no other structure of this formula, so none was compared.", "Tm is calculated as trivalent, with its 4f electrons held in the core, so their moment and levels are left out. Its PAW file is pslibrary's, regenerated with an added f projector that was set by agreement with VASP.", "Holding 4f in the core leaves false steps in formation energy from one lanthanide to the next. The energy above the hull mostly cancels these steps. A frozen 4f shell overstates the lanthanides' contraction. In our r²SCAN tests against measured cells, insulators' volumes were typically 2% too large with Pr or Nd and 1 to 2% too small with Dy to Tm, against 0.5% too large with Y, La or Lu. Tm's empty 4f level may really lie below the conduction band, and narrow the gap.", "The gap in r²SCAN+rVV10 is usually too narrow, unless a real 4f level lies inside it."], "structure": {"cell": {"a": 7.619, "c": 7.394}, "sites": [["Cs", "1a", 0, 0, 0], ["Sr", "1d", "1/3", "2/3", 0.5], ["Tm", "1f", "2/3", "1/3", 0.5], ["Br", "6l", 0.3927, 0.0269, 0.7213]], "relaxed_in": "r²SCAN+rVV10", "before_relaxation": {"source": "a calculated one from the Alexandria database", "space_group": "P312", "cell": {"a": 7.695, "c": 7.914}, "sites": [["Cs", "1a", 0, 0, 0], ["Sr", "1d", "1/3", "2/3", 0.5], ["Tm", "1f", "2/3", "1/3", 0.5], ["Br", "6l", 0.3872, 0.0276, 0.7062]]}}, "values": {"formation_energy_eV_per_atom": -2.196, "energy_above_hull_meV_per_atom": 53, "band_gap_eV": 5.36, "gap_is_direct": false, "least_direct_gap_eV": 5.38, "density_g_per_cm3": 3.88, "volume_Å3_per_atom": 41.29, "magnetic_order_without_4f_moments": "none", "dimensions_of_bonding": 3, "is_polar": false, "nearest_neighbours_Å": {"Tm–Br": 2.76, "Sr–Br": 3.03, "Cs–Br": 3.55}, "neighbours": {"Cs": "6 Br at 3.55 Å [CsBr₆ octahedron, angles 86 to 94°]", "Sr": "6 Br at 3.03 Å [SrBr₆ octahedron, angles 77 to 98°]", "Tm": "6 Br at 2.76 Å [TmBr₆ octahedron, angles 86 to 98°]", "Br": "1 Tm at 2.76 Å, 1 Sr at 3.03 Å and 1 Cs at 3.55 Å"}, "lowest_mixture_of_other_formulas": [{"formula": "Cs3Tm2Br9", "space_group": "R-3c", "share_of_atoms": 0.518, "formation_energy_eV_per_atom": -2.173, "structure_is_by_analogy": true}, {"formula": "SrBr2", "space_group": "P4/n", "share_of_atoms": 0.333, "formation_energy_eV_per_atom": -2.424, "structure_is_from": "the Materials Project"}, {"formula": "TmBr3", "space_group": "C2/m", "share_of_atoms": 0.148, "formation_energy_eV_per_atom": -2.126, "structure_is_by_analogy": true}], "energy_above_that_mixture_meV_per_atom": 53}, "notes_on_the_results": {"notes": ["Through its 6 Br, Sr shares edges with 3 Tm. Through its 6 Br, Tm shares edges with 3 Sr. That count leaves out Cs.", "The formation energy is relative to bcc Cs, fcc Sr (ferromagnetic in r²SCAN+rVV10, unlike the real metal; the moments lower that metal by about 8 meV per Sr atom), hcp Tm (taken without spin, though weak 5d moments would lower that metal by about 25 meV per atom in r²SCAN with 4f frozen) and solid Br₂.", "No moments survive from a start with parallel spins.", "The band gap is indirect, from a point near k = (0.32, 0.32, 0.13) to M. At their nearest, the two edges' k-points lie 0.28 Å⁻¹ apart. The least direct gap lies at a point near k = (0.33, 0.33, 0.03). Here k is in the reciprocal axes of the conventional cell."], "on_the_method": {"known_error": "On compounds with a large volume per atom in our tests, it missed measured formation enthalpies by 0.06 eV per atom and volumes by 1.7% on average. Its competing phases and elements may have used any of our builds. Put on one zero, their energies agreed within 0.13 meV per atom in nine of ten, but about one magnetic run in fifty ended in another state."}}, "run_times": {"relaxation_and_ground_state": ["The learned potential PET-OMat, first guess at the structure, which DFT may not use (9 atoms): 7 s on 4 vCPUs (Intel Xeon).", "Our DFT code, r²SCAN+rVV10 single point (9 atoms, 3×3×3 k-mesh, spin-polarised): 15 s on 4 vCPUs (Intel Xeon).", "Our DFT code, r²SCAN+rVV10 relaxation (9 atoms, 3×3×3 k-mesh, 8 steps): 29 s on 4 vCPUs (Intel Xeon).", "Our DFT code, r²SCAN+rVV10 relaxation (9 atoms, 5×5×5 k-mesh, 2 steps): 11 s on 16 vCPUs (Intel Xeon).", "Our DFT code, r²SCAN+rVV10 single point with band energies, 3 runs (9 atoms, 3×3×3 k-mesh): from 21 s (bands at 39 k-points) to 27 s (bands at 29 k-points) on 4 vCPUs (Intel Xeon), summing to 74 s.", "Together these used 11 vCPU-minutes."]}}